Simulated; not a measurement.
{"formula": "Ba3Nb16O23", "space_group": "Cmmm", "property": "phonon spectrum", "method": {"name": "harmonic phonons by finite displacements in r²SCAN", "program": "The DFT code for the forces and phonopy 4.13 for the interpolation, with our own scripts for the force constants and sums", "known_error": "In our tests on crystals that r²SCAN makes metals without moments, the entropy at 298 K was typically 2% from the measured one and at worst 13% too low (13 crystals), the highest optical frequency at Γ, without any longitudinal shift, typically 4% and at worst 14% (14), and the zone's boundary wasn't tested."}, "notes": ["The force constants are from frozen waves at 6 distinct wavevectors, on a superlattice that is at least 8 Å across.", "The electrons are smeared by 0.15 eV, which weakens any anomaly that comes from the Fermi surface.", "On a superlattice under 10 Å across the displacements may be off by 5% or more, since it has few of the long waves on which they rest.", "The sums over the modes are given whether or not the crystal survives to each temperature, and leave out anharmonicity, thermal expansion and the electrons' part.", "The k-points can move a metal's low modes far: in our tests a denser mesh raised one by half in one metal, and made a large imaginary one real in another.", "An instability that the Fermi surface causes between the calculated wavevectors could be missed, as could a weak one to a uniform strain.", "The Debye temperature is that of a Debye spectrum with the same mean frequency, and can lie far from the usual one, which rests on the sound waves.", "The dispersion's lines are in the reciprocal axes of the conventional cell, and run from Γ up to the wave that doubles the primitive cell. A point with * is interpolated, which is least sure for the lowest branches, and can make a real mode imaginary. On a superlattice under 10 Å across, a low mode with * can be off by half or more, as one was in our test of HfVGe. Only the lowest and the highest modes are listed, and … stands for the rest.", "Wavevectors q are in the reciprocal axes of the conventional cell. After ≡ comes the shortest equivalent one."], "caution": "Some of these results are doubtful; see the notes after them.", "values": {"has_imaginary_modes": false, "highest_frequency_cm-1": 645, "optical_frequencies_at_gamma_cm-1": [80, 80, 80, 84, 87, 89, 90, 96, 99, 104, 104, 107, 116, 125, 126, 130, 134, 147, 147, 149, 149, 151, 153, 170, 170, 171, 174, 176, 181, 181, 182, 186, 187, 188, 189, 197, 199, 204, 209, 212, 219, 225, 226, 226, 232, 232, 238, 238, 241, 253, 255, 255, 262, 266, 266, 271, 277, 283, 287, 287, 291, 293, 293, 294, 296, 296, 297, 300, 302, 303, 312, 312, 313, 327, 330, 332, 337, 342, 361, 424, 427, 439, 446, 452, 473, 474, 475, 479, 481, 482, 483, 485, 489, 490, 490, 492, 494, 495, 501, 502, 504, 506, 506, 508, 510, 510, 519, 521, 525, 526, 536, 539, 541, 548, 554, 562, 568, 578, 579, 581, 584, 592, 596], "frequencies_at_zone_boundary_cm-1": {"q = (1, 0, 0) ≡ (0, 1, 0)": [50, 52, 58, 62, 79, 80, 84, 84, 88, 91, 93, 95, 95, 98, 102, 111, 131, 132, 135, 138, 139, 145, 148, 148, 149, 156, 156, 166, 170, 172, 172, 174, 178, 179, 181, 184, 185, 195, 205, 206, 207, 214, 215, 219, 222, 230, 230, 230, 231, 235, 236, 249, 252, 257, 257, 262, 264, 264, 268, 276, 284, 285, 286, 289, 289, 293, 296, 297, 298, 298, 302, 302, 303, 313, 315, 320, 320, 320, 331, 336, 345, 361, 422, 436, 443, 445, 446, 471, 473, 475, 476, 479, 481, 485, 486, 488, 490, 492, 493, 495, 496, 501, 502, 506, 507, 508, 510, 512, 514, 514, 515, 525, 532, 541, 541, 543, 547, 552, 560, 565, 570, 577, 584, 590, 590, 595], "q = (1/2, 1/2, 0)": [51, 52, 56, 62, 78, 80, 83, 84, 88, 89, 97, 99, 99, 101, 104, 115, 115, 125, 135, 139, 148, 149, 153, 154, 156, 157, 158, 160, 163, 164, 167, 168, 180, 181, 184, 189, 196, 199, 200, 200, 206, 208, 214, 218, 219, 225, 229, 231, 231, 239, 246, 249, 252, 256, 257, 259, 262, 266, 268, 281, 282, 284, 286, 287, 289, 291, 296, 297, 297, 298, 300, 302, 302, 312, 314, 320, 321, 322, 334, 337, 344, 361, 424, 430, 446, 449, 464, 476, 477, 478, 479, 482, 483, 484, 484, 485, 487, 489, 490, 491, 495, 498, 500, 501, 503, 507, 507, 510, 514, 516, 521, 527, 529, 538, 540, 543, 544, 554, 557, 565, 569, 574, 586, 592, 593, 594], "q = (0, 0, 1/2)": [84, 86, 86, 91, 95, 97, 98, 102, 105, 131, 132, 141, 142, 145, 147, 151, 152, 153, 154, 158, 159, 162, 164, 176, 180, 182, 183, 186, 187, 194, 197, 204, 209, 215, 226, 229, 231, 232, 235, 236, 236, 238, 242, 244, 245, 246, 247, 252, 255, 257, 259, 260, 260, 263, 265, 267, 270, 273, 275, 275, 279, 283, 283, 284, 288, 288, 291, 292, 293, 306, 307, 312, 320, 323, 328, 335, 348, 369, 371, 373, 380, 398, 417, 423, 431, 437, 441, 471, 478, 478, 482, 484, 484, 491, 493, 493, 500, 503, 514, 517, 518, 519, 520, 520, 522, 529, 536, 545, 546, 548, 549, 554, 566, 581, 596, 597, 605, 611, 618, 618, 620, 625, 626, 636, 636, 641], "q = (1/2, 1/2, 1/2)": [84, 86, 86, 91, 95, 98, 98, 102, 103, 133, 135, 136, 145, 146, 149, 151, 152, 153, 156, 159, 159, 161, 161, 169, 178, 182, 183, 186, 190, 192, 200, 202, 211, 211, 223, 228, 231, 236, 238, 238, 238, 240, 241, 244, 245, 248, 249, 251, 256, 256, 258, 259, 259, 263, 266, 266, 269, 270, 272, 274, 278, 281, 283, 284, 287, 287, 291, 298, 299, 303, 305, 309, 315, 324, 328, 336, 349, 360, 369, 380, 384, 397, 416, 422, 436, 439, 443, 468, 473, 481, 483, 490, 491, 495, 495, 496, 498, 501, 506, 508, 512, 519, 520, 521, 527, 528, 538, 540, 544, 547, 547, 558, 568, 581, 595, 598, 608, 610, 617, 618, 620, 622, 626, 635, 640, 640], "q = (1, 0, 1/2)": [84, 86, 87, 91, 95, 98, 98, 102, 102, 135, 138, 142, 144, 148, 149, 150, 155, 155, 156, 157, 159, 160, 162, 163, 171, 182, 183, 186, 190, 193, 201, 201, 202, 229, 230, 230, 230, 233, 233, 235, 236, 237, 241, 242, 245, 247, 248, 248, 249, 258, 259, 260, 262, 264, 267, 269, 270, 274, 274, 276, 280, 281, 284, 284, 291, 292, 293, 296, 297, 298, 300, 314, 315, 326, 335, 338, 342, 364, 371, 372, 384, 400, 417, 427, 435, 436, 439, 454, 483, 484, 485, 485, 488, 491, 492, 496, 499, 503, 508, 509, 516, 520, 523, 525, 528, 530, 531, 541, 545, 547, 547, 556, 570, 579, 593, 599, 608, 614, 617, 617, 618, 622, 626, 634, 636, 645]}, "dispersion_cm-1": {"(ζ, 0, 0)": {"ζ = 0": [0, 0, 0, 80, 80, 80, 84, 87, 89, 90, 96, 99, 104, 104, 107, 116, 125, "…", 579, 581, 584, 592, 596], "ζ = 1/2*": [45, 49, 64, 70, 72, 72, 81, 84, 91, 91, 98, 100, 100, 100, 104, "…", 577, 584, 592, 594, 594], "ζ = 1": [50, 52, 58, 62, 79, 80, 84, 84, 88, 91, 93, 95, 95, 98, 102, "…", 577, 584, 590, 590, 595]}, "(0, ζ, 0)": {"ζ = 0": [0, 0, 0, 80, 80, 80, 84, 87, 89, 90, 96, 99, 104, 104, 107, 116, 125, "…", 579, 581, 584, 592, 596], "ζ = 1/2*": [27, 29, 53, 75, 79, 80, 81, 82, 85, 92, 95, 98, 99, 102, 103, "…", 581, 582, 588, 591, 595], "ζ = 1": [50, 52, 58, 62, 79, 80, 84, 84, 88, 91, 93, 95, 95, 98, 102, "…", 577, 584, 590, 590, 595]}, "(0, 0, ζ)": {"ζ = 0": [0, 0, 0, 80, 80, 80, 84, 87, 89, 90, 96, 99, 104, 104, 107, 116, 125, "…", 579, 581, 584, 592, 596], "ζ = 1/4*": [69, 72, 84, 86, 89, 90, 93, 93, 94, 99, 103, 130, 131, 133, 133, "…", 583, 587, 594, 599, 608], "ζ = 1/2": [84, 86, 86, 91, 95, 97, 98, 102, 105, 131, 132, 141, 142, 145, 147, "…", 625, 626, 636, 637, 641]}}, "density_of_states": {"bin_width_cm-1": 40, "percent_of_modes": [0, 2, 8, 8, 9, 10, 12, 10, 4, 2, 2, 4, 12, 8, 6, 3, 0]}, "mean_frequency_cm-1": 324, "mean_frequency_by_element_cm-1": {"Ba": 96, "Nb": 219, "O": 427}, "debye_temperature_of_the_mean_frequency_K": 622, "widest_gap_cm-1": 15, "branch_groups": [{"branches": 82, "range_cm-1": [0, 400], "kinetic_energy_percent": {"Nb": 55, "O": 34, "Ba": 11}}, {"branches": 44, "range_cm-1": [415, 645], "kinetic_energy_percent": {"O": 94}}], "zero_point_energy_meV_per_atom": 60.3, "vibrational_free_energy_meV_per_atom": {"50 K": 60, "100 K": 59, "200 K": 50, "298 K": 32, "600 K": -57, "1000 K": -233}, "vibrational_entropy_J_per_K_mol_atoms": {"50 K": 1.1, "100 K": 4.6, "200 K": 13.1, "298 K": 20.3, "600 K": 35.7, "1000 K": 48.0}, "isochoric_heat_capacity_J_per_K_mol_atoms": {"50 K": 2.7, "100 K": 8.3, "200 K": 16.1, "298 K": 19.9, "600 K": 23.5, "1000 K": 24.4}, "isochoric_specific_heat_at_298_K_J_per_g_K": 0.37, "mean_on_site_force_constant_N_per_m": {"Ba": 83, "Nb": 305, "O": 188}, "rms_displacement_along_one_axis_at_298_K_Å": {"Ba": 0.082, "Nb": 0.053, "O": 0.071}, "rms_displacement_along_one_axis_at_0_K_Å": {"Ba": 0.037, "Nb": 0.031, "O": 0.053}, "rms_displacement_by_axis_at_298_K_Å": {"Ba": {"a": 0.082, "b": 0.082, "c": 0.081}, "Nb": {"a": 0.055, "b": 0.054, "c": 0.05}, "O": {"a": 0.07, "b": 0.072, "c": 0.072}}}, "structure": {"cell": {"a": 12.492, "b": 20.965, "c": 4.167}, "sites": [["Ba", "2a", 0, 0, 0], ["Ba", "4i", 0, 0.201, 0], ["Nb", "4h", 0.3274, 0, 0.5], ["Nb", "4j", 0, 0.3989, 0.5], ["Nb", "8p", 0.1711, 0.3983, 0], ["Nb", "8q", 0.1667, 0.3048, 0.5], ["Nb", "8q", 0.169, 0.101, 0.5], ["O", "2c", 0.5, 0, 0.5], ["O", "4g", 0.334, 0, 0], ["O", "4h", 0.1596, 0, 0.5], ["O", "4i", 0, 0.4035, 0], ["O", "4j", 0, 0.1032, 0.5], ["O", "4j", 0, 0.2988, 0.5], ["O", "8p", 0.1598, 0.3005, 0], ["O", "8p", 0.1615, 0.0993, 0], ["O", "8q", 0.1665, 0.1996, 0.5]], "relaxed_in": "r²SCAN", "starting_structure": "a calculated one from the Materials Project"}, "ground_state": {"method": "r²SCAN", "program": "dft", "energy_above_hull_meV_per_atom": 0, "magnetic_order": "none"}, "notes_on_the_results": {"notes": ["The zone's boundary is listed only where a wave doubles the cell. The softest mode there has 68% of its kinetic energy on Nb, 18% on Ba and 14% on O, and moves the atoms mostly along c. Ba moves furthest.", "It's calculated as a metal, without LO–TO splitting, so if the real crystal has a gap, the top of each band of modes may be too low."]}, "run_times": {"this_property": ["r²SCAN single point, 179 runs: from 58 s (42 atoms, 120 k-points) to 5.2 min (84 atoms, 60 k-points) on 16 vCPUs, summing to 8.7 h.", "phonopy, phonon spectrum and thermal properties from given force constants (42 atoms): 3 s on 4 vCPUs (AMD EPYC).", "phonopy, phonon density of states from given force constants (42 atoms): 2 s on 4 vCPUs (AMD EPYC).", "phonopy, phonon dispersion from given force constants (42 atoms): 2 s on 4 vCPUs (AMD EPYC).", "Together these used 139 vCPU-hours."]}}